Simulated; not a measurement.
{"formula": "NaTl3Mo2O8", "space_group": "P-3m1", "property": "relaxed structure and formation energy", "method": {"name": "r²SCAN", "program": "our DFT code", "known_error": "On oxides and halides in our tests, it missed measured formation enthalpies by 0.07 eV per atom and volumes by 1% on average. Its competing phases and elements may have used any of our builds. Put on one zero, their energies agreed within 0.13 meV per atom in nine of ten, but about one magnetic run in fifty ended in another state."}, "notes": ["A learned potential took the relaxation's first steps, and DFT finished it. No distortion of lower symmetry was looked for, except any that an order of spins or orbitals brings, so the crystal may be unstable against one.", "The values with spin–orbit coupling rest on a further run, with no atom moved. All the others leave it out. In our tests on six compounds, our DFT code and VASP differed by 0.01 eV per atom on average in the coupling's effect on the formation energy.", "The hull is built from a list of measured and predicted phases of these elements, in the same method. Most of those were relaxed by a learned potential and then loosely by DFT, which in a few left the potential's cell as it was.", "In our tests the cohesive energies of 22 transition metals missed by 0.4 eV per atom on average, and a compound carries its elements' errors in proportion.", "Without spin–orbit coupling, which lowers free atoms of Tl, Pb, Bi and Po, the cohesive energy is too high.", "A label such as Tl1 counts that element's sites, in the structure's order.", "The formation energy is relative to bcc Na, hcp Tl, bcc Mo and O₂ molecules.", "Our list of phases has no other structure of this formula, so none was compared.", "In a wide-gap oxide of Ti, V, Nb, Ta, Mo or W, the gap in r²SCAN is typically 0 to 15% below the measured edge of absorption, by our tests.", "With spin–orbit coupling a gap in r²SCAN is usually too narrow, so it needn't be nearer the real one than the gap without."], "values": {"formation_energy_eV_per_atom": -1.817, "energy_above_hull_meV_per_atom": 0, "cohesive_energy_eV_per_atom": 4.77, "band_gap_eV": 3.66, "gap_is_direct": false, "least_direct_gap_eV": 3.83, "density_g_per_cm3": 6.39, "volume_Å3_per_atom": 17.75, "magnetic_order": "none", "formation_energy_with_spin_orbit_eV_per_atom": -1.777, "band_gap_with_spin_orbit_eV": 3.48, "least_direct_gap_with_spin_orbit_eV": 3.64, "dimensions_of_bonding": 3, "is_polar": false, "nearest_neighbours_Å": {"Mo–O": 1.77, "Na–O": 2.45, "Tl–O": 2.49}, "neighbours": {"Na": "6 O at 2.45 Å [NaO₆ octahedron, angles 81 to 99°]", "Tl1": "6 O at 2.92 Å", "Tl2": "1 O at 2.49 Å [6 more O at 3.06 Å]", "Mo": "4 O at 1.77 Å [MoO₄ tetrahedron]", "O1": "1 Mo at 1.77 Å and 1 Tl at 2.49 Å (Mo–O–Tl 180°)", "O2": "1 Mo at 1.77 Å, 1 Na at 2.45 Å and 1 Tl at 2.92 Å"}, "shortest_distances_of_other_pairs_Å": {"Tl–Mo": 3.52, "Na–Tl": 3.74}, "lowest_mixture_of_other_formulas": [{"formula": "Tl2MoO4", "space_group": "C2", "share_of_atoms": 0.75, "formation_energy_eV_per_atom": -1.676, "structure_is_from": "the Materials Project"}, {"formula": "Na2MoO4", "space_group": "Fd-3m", "share_of_atoms": 0.25, "formation_energy_eV_per_atom": -2.239, "structure_is_from": "the Materials Project"}], "energy_above_that_mixture_meV_per_atom": -1}, "structure": {"cell": {"a": 6.076, "c": 7.774}, "sites": [["Na", "1a", 0, 0, 0], ["Tl", "1b", 0, 0, 0.5], ["Tl", "2d", "1/3", "2/3", 0.166], ["Mo", "2d", "1/3", "2/3", 0.7136], ["O", "2d", "1/3", "2/3", 0.4865], ["O", "6i", 0.175, 0.825, 0.7918]], "relaxed_in": "r²SCAN", "before_relaxation": {"source": "a calculated one from the Alexandria database", "space_group": "P-3m1", "cell": {"a": 6.233, "c": 7.892}, "sites": [["Na", "1a", 0, 0, 0], ["Tl", "1b", 0, 0, 0.5], ["Tl", "2d", "1/3", "2/3", 0.1694], ["Mo", "2d", "1/3", "2/3", 0.715], ["O", "2d", "1/3", "2/3", 0.4878], ["O", "6i", 0.1761, 0.8239, 0.7927]]}}, "notes_on_the_results": {"notes": ["Through its 6 O, Na shares faces with 2 Tl, and corners with 6 Mo. Through its 6 O, Tl1 shares faces with 2 Na, and corners with 6 Mo. Through its 1 O, Tl2 shares a corner with 1 Mo. Through its 4 O, Mo shares corners with 3 Na and 4 Tl.", "No moments survive from a start with parallel spins.", "The band gap is indirect, from Γ to A. The least direct gap lies at Γ."]}, "run_times": {"relaxation_and_ground_state": ["The learned potential PET-MAD, first guess at the structure, which DFT may not use (14 atoms): 14 s on 4 vCPUs (AMD EPYC).", "Our DFT code, r²SCAN single point, 2 runs (14 atoms, 36 k-points): 9 s and 11 s (spin-polarised) on 4 vCPUs (Intel Xeon).", "Our DFT code, r²SCAN relaxation (14 atoms, 36 k-points, 7 steps): 15 s on 4 vCPUs (Intel Xeon).", "Our DFT code, r²SCAN relaxation (14 atoms, 144 k-points, 2 steps): 6 s on 16 vCPUs (AMD EPYC).", "Our DFT code, r²SCAN single point with band energies, 2 runs (14 atoms, 36 k-points): 14 s (bands at 6 k-points) and 17 s (bands at 38 k-points) on 4 vCPUs (Intel Xeon).", "Our DFT code, r²SCAN+SOC single point with band energies, 2 runs (14 atoms, 36 k-points): 5 s (bands at 9 k-points) and 8 s (with a search for the band edges over many further k-points) on 16 vCPUs (AMD EPYC).", "Together these used 10 vCPU-minutes."]}}